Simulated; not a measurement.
{"formula": "C20H16Cu2N4O21V8", "space_group": "P-1", "property": "magnetic ground state among collinear orders", "method": {"name": "r²SCAN+rVV10", "program": "dft", "known_error": "On insulators without a U in our tests, it told rightly whether a magnet has a net moment or is an antiferromagnet in 124 of 135, missed measured ordered moments by 0.4 μB on average, and gave an order to 9 of 22 that really have none. Its competing phases and elements may have used any of our builds. Put on one zero, their energies agreed within 0.13 meV per atom in nine of ten, but about one magnetic run in fifty ended in another state."}, "notes": ["The moments are spins alone, and a site's is that within a sphere whose radius is about 0.4 of its atom's shortest bond.", "A label such as N1 counts that element's sites, in the structure's order.", "r²SCAN binds monovalent Cu in oxides too weakly against divalent Cu and the metal, by about 0.1 eV for each Cu atom in our test against measurement. So it makes Cu₂O unstable against CuO and Cu, though the real one is stable.", "Without a U, the gap in r²SCAN+rVV10 of a compound with moments on an open d shell can be several times too narrow."], "caution": "Some of these results are doubtful; see the notes after them.", "values": {"magnetic_order": "ferrimagnetic", "kind_of_order_is_decided_in_this_method": true, "net_moment_μB_per_formula_unit": 0.0, "site_moments_μB": {"N1": 0.06, "N2": 0.06, "Cu": 0.64, "V1": -0.07, "V2": -0.53, "V3": -0.05, "V4": -0.07, "O2": 0.08, "O3": 0.05, "O7": 0.05}, "list_of_orders": [{"order": "the ground state's order (spins opposed in all of the Cu–V2 pairs at 4.41 Å, all at 5.61 Å, none of the Cu–Cu pairs at 5.84 Å and all of the Cu–V2 pairs at 7.40 Å)", "energy_meV_per_magnetic_atom": -5.7}, {"order": "spins opposed in all of the Cu–V2 pairs at 4.41 Å, none at 5.61 Å, none of the Cu–Cu pairs at 5.84 Å and none of the Cu–V2 pairs at 7.40 Å", "energy_meV_per_magnetic_atom": -5.4}, {"order": "spins opposed in all of the Cu–V2 pairs at 4.41 Å, all at 5.61 Å, all of the Cu–Cu pairs at 5.84 Å and all of the Cu–V2 pairs at 7.40 Å", "energy_meV_per_magnetic_atom": -5.3}, {"order": "parallel spins", "energy_meV_per_magnetic_atom": 0}]}, "structure": {"cell": {"a": 7.981, "b": 9.488, "c": 11.527, "alpha": 86.08, "beta": 72.51, "gamma": 73.25}, "sites": [["N", "2i", 0.3505, 0.5481, 0.3216], ["N", "2i", 0.4398, 0.4146, 0.8926], ["H", "2i", -0.0084, 0.6977, 0.0613], ["H", "2i", 0.1039, 0.6247, 0.4534], ["H", "2i", 0.1207, 0.4679, 0.1636], ["H", "2i", 0.1542, 0.737, 0.8466], ["H", "2i", 0.178, 0.4292, 0.599], ["H", "2i", 0.2974, 0.743, 0.6622], ["H", "2i", 0.4106, 0.2903, 0.0472], ["H", "2i", 0.4871, 0.2411, 0.5396], ["Cu", "2i", 0.3161, 0.7076, 0.2043], ["V", "2i", 0.1118, 0.0839, 0.6224], ["V", "2i", 0.1284, 0.1751, 0.319], ["V", "2i", 0.1997, 0.0046, 0.0359], ["V", "2i", 0.4696, 0.0288, 0.7535], ["C", "2i", 0.1171, 0.6173, 0.013], ["C", "2i", 0.1884, 0.4912, 0.0709], ["C", "2i", 0.2082, 0.6401, 0.8936], ["C", "2i", 0.2338, 0.5404, 0.4308], ["C", "2i", 0.2775, 0.4304, 0.5115], ["C", "2i", 0.3498, 0.391, 0.0068], ["C", "2i", 0.3712, 0.5369, 0.8356], ["C", "2i", 0.4314, 0.6643, 0.6352], ["C", "2i", 0.4476, 0.3272, 0.4782], ["C", "2i", 0.4846, 0.5533, 0.7125], ["O", "1a", 0, 0, 0], ["O", "2i", 0.0324, 0.3468, 0.3175], ["O", "2i", 0.0585, 0.7914, 0.284], ["O", "2i", 0.0593, 0.9224, 0.6272], ["O", "2i", 0.1458, 0.1177, 0.1543], ["O", "2i", 0.1559, 0.147, 0.4783], ["O", "2i", 0.3066, 0.8377, 0.068], ["O", "2i", 0.3162, 0.0483, 0.6678], ["O", "2i", 0.3394, 0.0738, 0.9091], ["O", "2i", 0.3897, 0.1448, 0.2575], ["O", "2i", 0.4018, 0.861, 0.2944]], "relaxed_in": "r²SCAN+rVV10", "starting_structure": "a measured one from the Crystallography Open Database"}, "ground_state": {"method": "r²SCAN+rVV10", "program": "dft", "energy_above_hull_meV_per_atom": 176}, "notes_on_the_results": {"notes": ["By their coarse meshes of k-points, the list's energies can be several meV off.", "Spins are opposed in all of the Cu–V2 pairs at 4.41 Å and in none of the V2–V2 pairs at 5.44 Å.", "No state is clearly lower than this one, of those found from 35 collinear starts. The list's distances and energies, per magnetic atom, are from rougher runs with fewer k-points, on the structure relaxed from parallel spins. With the two compared states relaxed and with the full k-points, this state lies 6.5 meV per magnetic atom below parallel spins. The list leaves out further states, from −5.1 up. The atoms that count as magnetic here are all of the Cu and 1/4 of the V."]}}